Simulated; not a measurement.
{"formula": "Sc3Mg2Ir", "space_group": "Cmmm", "property": "plasma frequency and Fermi velocity", "method": {"name": "r²SCAN", "program": "The DFT code and BoltzTraP2 26.3.1", "known_error": "In our tests on 28 metals, its plasma frequencies missed the measured ones by 13% in the median and were mostly too high, most of all in the magnets Fe and FeSn, at 1.7 and 2.6 times the measured."}, "notes": ["BoltzTraP2 interpolated the bands from 972 irreducible k-points. The sums over the Fermi surface are at 300 K, without spin–orbit coupling. The plasma frequency is Drude's, unscreened. All electrons are taken to have one mean free path λ, which isn't calculated. Correlations that make electrons heavier are left out."], "values": {"plasma_frequency_eV": 2.45, "rms_fermi_velocity_1e5_m_per_s": 2.88, "resistivity_times_mean_free_path_1e-16_ohm_m2": 25.7, "lowest_plasma_frequency_eV": 2.12, "highest_plasma_frequency_eV": 2.67, "resistivity_times_mean_free_path_along_best_axis_1e-16_ohm_m2": 22.5, "resistivity_times_mean_free_path_along_worst_axis_1e-16_ohm_m2": 34.8}, "structure": {"cell": {"a": 4.731, "b": 14.149, "c": 7.384}, "sites": [["Sc", "4k", 0, 0, 0.2767], ["Sc", "8n", 0, 0.3244, 0.2875], ["Mg", "2b", 0.5, 0, 0], ["Mg", "2c", 0.5, 0, 0.5], ["Mg", "4i", 0, 0.1656, 0], ["Ir", "4j", 0, 0.1585, 0.5]], "relaxed_in": "r²SCAN", "starting_structure": "a calculated one from the Alexandria database"}, "ground_state": {"method": "r²SCAN", "program": "dft", "energy_above_hull_meV_per_atom": 29, "magnetic_order": "none"}, "notes_on_the_results": {"notes": ["The plasma frequency is 2.67 eV along a, 2.54 along c and 2.12 along b, with a root mean square of 2.45. On their own k-mesh, these sums have 0.57 states per eV and atom at the Fermi level.", "The resistivity times λ is 22.5 × 10⁻¹⁶ Ω m² along c, 22.9 along a and 34.8 along b, with a harmonic mean of 25.7."]}, "run_times": {"this_property": ["r²SCAN single point with band energies, 7 runs (12 atoms, 192 k-points): from 10 s (bands at 70 k-points) to 32 s (bands at 972 k-points) on 16 vCPUs (AMD EPYC), summing to 2.2 min.", "BoltzTraP2, band interpolation and Boltzmann transport, 4 runs (12 atoms, 7 bands): from 3 s (70 irreducible k-points) to 7 s (972 irreducible k-points) on 4 vCPUs (AMD EPYC), summing to 16 s.", "Together these used 36 vCPU-minutes."]}}